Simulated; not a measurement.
{"formula": "Rb2AgSc3F12", "space_group": "R-3m", "property": "spin–orbit splittings at the band edges", "method": {"name": "r²SCAN with spin–orbit coupling", "program": "dft", "known_error": "In our tests on 11 semiconductors with no atom heavier than tellurium, r²SCAN's split-off energies were typically 5% under the measured ones (in Carrier and Wei, arXiv:cond-mat/0403409), while its gaps are usually too narrow, and its spin splittings have had only one test against measurement (Sakano et al., arXiv:1205.3005)."}, "notes": ["The bands, and so the gap, were made self-consistent with spin–orbit coupling, with no atom moved.", "The crystal has an inversion, which with time reversal keeps every level twofold, so no band's spins are split.", "Coordinates of k are in the reciprocal axes of the conventional cell.", "The remaining notes are on the crystal's structure and ground state.", "r²SCAN puts Cu's and Ag's filled d levels too high, so such a compound's gap is typically 1 to 2 eV too narrow, and can close."], "structure": {"cell": {"a": 7.777, "c": 17.775}, "sites": [["Rb", "6c", 0, 0, 0.3753], ["Ag", "3a", 0, 0, 0], ["Sc", "9d", 0.5, 0, 0.5], ["F", "18h", 0.1269, 0.8731, 0.1632], ["F", "18h", 0.1616, 0.8384, 0.7227]], "relaxed_in": "r²SCAN", "starting_structure": "a calculated one from the Alexandria database"}, "values": {"r²SCAN_gap_without_the_coupling_eV": 4.05, "r²SCAN_gap_with_the_coupling_eV": 3.91, "valence_top_at": "zone-boundary point k = (0, 0, 1.5)", "conduction_bottom_at": "Γ", "valence_spin_splitting_meV": 0, "valence_spin_splitting_coefficient_α_eV_Å": 0, "conduction_spin_splitting_meV": 0, "conduction_spin_splitting_coefficient_α_eV_Å": 0}, "ground_state": {"method": "r²SCAN", "program": "dft", "energy_above_hull_meV_per_atom": 48, "magnetic_order": "none"}, "notes_on_the_results": {"notes": ["Without the coupling, neither edge is a threefold level that lies clear of the other bands, so no split-off energy is given."]}, "run_times": {"this_property": ["r²SCAN+SOC single point with band energies (18 atoms, 3×3×3 k-mesh, with a search for the band edges over many further k-points): 5 s on 16 vCPUs (AMD EPYC)."]}}